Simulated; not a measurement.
{"formula": "KVO2F2", "space_group": "P2_1/m", "property": "Bader charges", "method": {"name": "r²SCAN, with Bader's analysis of the density", "program": "our DFT code", "known_error": "In our tests on over 100 crystals, our DFT code's and VASP's mean charges of an element differed by 0.01 e in the median, and by about 0.3 e at most, in perchlorates, where our DFT code's match a calculation with all the electrons."}, "notes": ["Sites are numbered by element in the order of the structure's list, and are given only where an element's atoms differ by 0.05 e or more.", "A Bader charge is not an oxidation state: in a salt it's usually smaller, and in an alloy it also counts how the atoms share the space.", "Our own script averages the atoms' charges, and gives any maximum of the density on a bond between two like atoms of a non-metal or metalloid to those atoms.", "The remaining notes are on the crystal's structure and ground state.", "In our tests on thirteen oxides of pentavalent V, the gap in r²SCAN was from 13% narrower than the measured one to 30% wider, and more often wider."], "structure": {"cell": {"a": 6.717, "b": 3.549, "c": 7.78, "beta": 106.15}, "sites": [["K", "2e", 0.1102, 0.25, 0.2573], ["V", "2e", 0.3683, 0.25, 0.8183], ["O", "2e", 0.207, 0.25, 0.6238], ["O", "2e", 0.5895, 0.25, 0.1207], ["F", "2e", 0.1591, 0.25, 0.9365], ["F", "2e", 0.6107, 0.25, 0.7512]], "relaxed_in": "r²SCAN", "starting_structure": "a calculated one, made by putting other elements into a structure from the Materials Project or the Crystallography Open Database and relaxing it with the learned potential PET-OMat"}, "values": {"mean_charges_e": {"K": 0.91, "V": 2.4, "O": -0.94, "F": -0.71}, "charges_of_unlike_sites_e": {"O1": -0.82, "O2": -1.07}, "mean_basin_volumes_Å3": {"K": 18.8, "V": 6.4, "O": 15.6, "F": 14.7}}, "ground_state": {"method": "r²SCAN", "program": "our DFT code", "energy_above_hull_meV_per_atom": 21, "magnetic_order": "none"}, "notes_on_the_results": {"notes": ["The basins leave out 4% of the cell, where the density is under 0.001 electrons per bohr³.", "The remaining notes are on the crystal's structure and ground state.", "The crystal lies 21 meV per atom above another structure of this formula, one from our own calculations in space group P2_1."]}, "run_times": {"this_property": ["Our DFT code, r²SCAN single point with Bader charges (12 atoms, 210 k-points): 60 s on 4 vCPUs (Intel Xeon)."]}}